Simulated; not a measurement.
{"material": "amorphous As₁₃Ge₁₀Te₇₇", "family": "infrared chalcogenide glasses", "design": {"base": "Te", "second": "As", "second_percent": 13, "third": "Ge", "third_percent": 10, "fourth": null, "fourth_percent": 0}, "nominal_atomic_percent": {"As": 13.0, "Ge": 10.0, "Te": 77.0}, "method": "One cell of this glass, which learned potentials quenched from the melt and DFT then relaxed. One cell's values scatter about the glass's. The melts were cooled under a load, which was chosen to bring six trial glasses near their measured densities. So fast a quench leaves more disorder than a real glass has, and the composition may really crystallise or unmix. VASP then calculated the cells in r²SCAN+rVV10 at one k-point, without spin. A cell counts as relaxed if no force is over 0.15 eV/Å. A learned potential proposes how the ions follow a strain or a field, and directions in which it slides are pinned. That can leave one cell's modulus a fifth too high. The moduli are Voigt's averages, an upper bound. Neighbours are counted within 0.4 Å of the sum of their covalent radii but not across four-membered rings, and their means are over the atoms. The mean bond length averages each kind of bond's median. The formation energy is from the elements' crystals and molecules, whose runs had their own cutoff and k-meshes, with no correction. The electrons' responses are plain r²SCAN's. The spectrum is of independent electrons on a finer mesh, with the empty bands raised by HSE06's shift. Tauc's line is fitted where α is 100,000 to 400,000 per cm. The index is at 1550 nm, from that spectrum alone. The index leaves out the defects' absorption, below the Tauc gap or under 0.25 eV in r²SCAN. A nearly gapless cell's index can be a fifth from the others'.", "check_against_measurements": {"summary": "Against measurements on chalcogenide films and glasses, this method's mean error, and its root-mean-square error in a change, were: density 3% low and 4% (32 cases, and 1 with no value); Young's modulus 14% low and 20% (32 cases); index 7% high and 11% (18 cases); dielectric constant κ 4% high and 24% (8 cases, and 2 with no value); Tauc gap 22% low and 29% (27 cases). Over amorphous materials of all sorts, they were 1% high and 2% for 50 bond lengths, and 1% high and 13% for 53 coordination numbers. Between like materials the Tauc gap did no better than predicting no change. There were too few cases to judge dielectric constant κ. No formation energy or thermal conductivity was compared.", "properties": {"density": {"bar": "met", "least_change_taken_as_resolved": "10%"}, "Young's modulus": {"bar": "missed, with an error in a change of 20%, against a bar of 13% and 44% for predicting no change", "least_change_taken_as_resolved": "22%"}, "refractive index": {"bar": "missed, with an error in a change of 11%, against a bar of 3.5% and 22% for predicting no change", "least_change_taken_as_resolved": "13%"}, "mean bond length": {"bar": "missed, with an error in a change of 2.7% among films, against a bar of 2% and 22% for predicting no change", "least_change_taken_as_resolved": "4%"}, "mean coordination number": {"bar": "missed, with an error in a change of 13% (15% among films), against a bar of 10% and 69% for predicting no change", "least_change_taken_as_resolved": "17%"}}, "failed": {"Tauc gap, between like materials": "an error in a change of 29%, against a bar of 9% and 24% for predicting no change"}}, "atoms_in_the_cell": {"As": 12, "Ge": 10, "Te": 75}, "density_g_per_cm3": 5.509, "youngs_modulus_gpa": 17.091, "mean_coordination": 2.474, "mean_bond_length_angstrom": 2.716, "formation_energy_ev_per_atom": 0.096, "refractive_index": 4.615, "tauc_gap_ev": 0.513, "bulk_modulus_gpa": 14.112, "shear_modulus_gpa": 6.583, "hse06_gap_between_levels_at_gamma_ev": 0.253, "failures": ["It gave no response to a field. Its gap in r²SCAN is under 0.25 eV, which is too narrow for a finite field."], "structure_from_the_learned_potential": {"cubic_cell_side_angstrom": 14.835, "positions_angstrom": {"As": [[0.186, 1.076, 5.302], [7.934, 10.863, 14.618], [9.037, 5.05, 2.496], [1.211, 4.754, 3.56], [8.983, 6.17, 4.75], [9.637, 2.721, 3.155], [6.115, 7.009, 10.514], [3.07, 5.499, 5.041], [14.83, 13.381, 9.013], [12.386, 6.214, 12.366], [10.783, 4.563, 5.352], [4.275, 7.451, 8.938]], "Ge": [[11.287, 9.156, 6.737], [11.99, 10.646, 14.749], [4.974, 10.474, 12.324], [9.207, 2.109, 7.366], [8.093, 3.838, 11.896], [2.995, 11.9, 0.328], [3.562, 12.534, 9.596], [12.101, 3.715, 12.383], [1.607, 2.317, 3.676], [9.438, 11.783, 12.872]], "Te": [[1.523, 6.849, 6.659], [0.814, 12.214, 13.772], [0.177, 13.349, 3.195], [7.81, 1.295, 1.821], [7.005, 1.686, 8.739], [12.14, 6.696, 0.712], [6.588, 4.485, 1.675], [7.219, 13.842, 7.911], [9.599, 13.584, 9.332], [14.451, 14.242, 0.612], [7.685, 9.61, 6.821], [7.356, 4.892, 9.607], [14.5, 3.103, 7.003], [8.307, 0.49, 13.95], [2.517, 4.676, 1.276], [12.237, 13.641, 3.644], [6.679, 12.545, 4.457], [8.851, 13.241, 2.786], [5.091, 6.752, 2.334], [12.958, 1.383, 8.606], [3.854, 3.81, 11.268], [11.177, 13.086, 14.315], [4.061, 14.624, 11.142], [6.789, 8.898, 13.312], [1.061, 2.125, 0.994], [4.644, 0.546, 0.991], [10.006, 11.407, 6.258], [4.5, 6.242, 12.436], [1.337, 11.229, 9.804], [14.335, 2.954, 11.129], [2.791, 0.948, 13.785], [2.808, 5.213, 8.862], [7.833, 13.39, 11.652], [6.882, 5.009, 5.875], [5.483, 7.551, 6.567], [2.003, 8.702, 3.65], [9.835, 9.26, 0.659], [8.643, 5.6, 13.718], [14.69, 7.924, 0.309], [7.195, 8.513, 3.005], [0.701, 7.357, 10.993], [9.953, 10.632, 3.453], [12.931, 9.609, 12.526], [11.671, 2.545, 14.693], [12.974, 13.48, 10.933], [3.326, 13.352, 2.507], [5.166, 12.642, 13.734], [3.644, 13.791, 7.305], [4.434, 11.121, 6.362], [10.946, 0.131, 6.972], [10.2, 2.506, 11.045], [9.448, 7.732, 7.939], [13.486, 12.189, 7.097], [9.969, 6.971, 11.736], [7.904, 2.225, 5.079], [5.571, 10.767, 2.635], [13.273, 6.174, 9.809], [2.816, 1.333, 9.17], [0.996, 5.888, 13.356], [2.516, 9.674, 12.659], [2.932, 9.269, 0.788], [13.002, 5.968, 5.632], [1.971, 10.977, 5.086], [5.473, 10.77, 9.801], [12.15, 8.317, 4.416], [12.777, 1.52, 4.032], [3.649, 3.349, 6.568], [10.851, 10.631, 10.952], [6.296, 2.18, 12.827], [4.091, 1.794, 4.169], [13.343, 9.605, 8.282], [12.926, 4.235, 1.663], [10.495, 4.286, 7.921], [13.613, 10.291, 1.823], [14.721, 0.447, 12.262]]}}, "structure_relaxed_by_dft": {"cubic_cell_side_angstrom": 14.999, "positions_angstrom": {"As": [[0.073, 1.199, 5.247], [8.027, 11.123, 14.819], [9.05, 5.02, 2.583], [1.281, 4.849, 3.638], [8.992, 6.135, 4.83], [9.632, 2.635, 3.178], [6.272, 7.118, 10.68], [3.11, 5.466, 5.188], [14.964, 13.534, 8.877], [12.592, 6.257, 12.571], [10.821, 4.518, 5.464], [4.39, 7.504, 9.132]], "Ge": [[11.322, 9.256, 6.904], [12.226, 10.887, 14.933], [5.136, 10.701, 12.386], [9.413, 2.03, 7.468], [8.21, 3.874, 12.043], [3.121, 11.923, 0.287], [3.514, 12.741, 9.707], [12.321, 3.751, 12.585], [1.632, 2.383, 3.676], [9.584, 12.047, 13.11]], "Te": [[1.561, 6.72, 6.877], [0.983, 12.402, 13.874], [14.989, 13.471, 3.133], [7.775, 1.215, 1.849], [7.234, 1.46, 8.841], [12.256, 6.828, 0.657], [6.585, 4.582, 1.802], [7.301, 13.867, 7.877], [9.449, 12.761, 9.376], [14.742, 14.427, 0.532], [7.702, 9.616, 6.8], [7.376, 4.93, 9.781], [14.572, 3.232, 6.88], [8.432, 0.625, 14.171], [2.623, 4.823, 1.362], [12.278, 13.936, 3.592], [6.674, 12.532, 4.592], [8.859, 13.326, 2.84], [5.175, 6.778, 2.823], [13.158, 1.441, 8.56], [3.924, 4.012, 11.635], [11.41, 13.342, 14.467], [4.154, 14.867, 11.159], [7.087, 9.198, 13.279], [1.035, 2.386, 0.972], [4.494, 0.448, 1.065], [10.058, 11.51, 6.389], [4.68, 6.416, 12.661], [1.24, 11.528, 10.052], [14.576, 2.968, 11.414], [2.829, 1.208, 14.022], [2.917, 5.277, 9.03], [8.119, 13.68, 11.72], [6.953, 4.93, 5.977], [5.559, 7.527, 6.736], [2.367, 8.617, 3.586], [9.991, 9.558, 0.692], [8.717, 5.644, 13.86], [14.818, 8.074, 0.348], [7.341, 8.612, 2.924], [0.722, 7.467, 11.067], [10.059, 10.809, 3.48], [13.151, 9.848, 12.716], [11.81, 2.692, 14.924], [13.11, 13.813, 10.788], [3.257, 13.32, 2.525], [5.26, 12.828, 13.874], [3.474, 13.889, 7.345], [4.324, 11.244, 6.415], [11.22, 0.198, 7.078], [10.381, 2.575, 11.236], [9.451, 7.928, 8.183], [13.642, 12.186, 7.054], [10.151, 6.976, 11.939], [8.003, 2.18, 5.21], [5.721, 10.843, 2.62], [13.409, 6.321, 9.969], [2.83, 1.331, 9.181], [0.962, 6.084, 13.415], [2.696, 9.815, 12.712], [2.923, 9.269, 0.649], [13.01, 5.983, 5.556], [2.008, 10.968, 4.895], [5.509, 11.038, 9.847], [12.057, 8.392, 4.541], [12.928, 1.67, 3.792], [3.625, 3.186, 6.654], [10.79, 10.579, 11.267], [6.378, 2.265, 13.018], [4.12, 1.807, 4.217], [13.422, 9.717, 8.388], [13.049, 4.395, 1.748], [10.513, 4.313, 8.041], [13.873, 10.427, 1.83], [14.937, 0.348, 12.231]]}}, "run_times": ["melt and quench on a learned NEP in LAMMPS, and an anneal on PET-MAD-S 1.6, 6 runs (97 to 103 atoms): 1,032 to 1,193 s each on 4 vCPUs (AMD EPYC).", "r²SCAN+rVV10 relaxation in VASP, 6 runs (97 to 103 atoms): 824 to 4,047 s each on 16 vCPUs (AMD EPYC, Intel Xeon).", "a step, with no result, 4 runs: 77 to 9,850 s each on 16 vCPUs (AMD EPYC, Intel Xeon).", "r²SCAN+rVV10 elastic constants in VASP, 6 runs (97 to 103 atoms): 1,019 to 2,118 s each on 16 vCPUs (AMD EPYC).", "HSE06 levels in VASP, 4 runs (97 to 103 atoms): 180 to 286 s each on 16 vCPUs (AMD EPYC).", "r²SCAN optical spectrum in VASP, 4 runs (97 to 103 atoms): 369 to 1,272 s each on 16 vCPUs (AMD EPYC, Intel Xeon)."]}